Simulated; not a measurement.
{"series": "Selective deposition: a molecule's loss from a layer of EtOH [ethanol] on amorphous TiO₂ with 4.1 OH per nm², by each co-reactant", "what_changes": "the co-reactant", "about": "These values are gathered from the members' own records, and the series may have further members that aren't given here. A pair of members is compared in the methods that have both. The methods disagree on it if two put it in opposite orders, each by more than any stated margin, and it's otherwise too close to tell if one is within that margin. Signs are counted likewise. A percentage is null where the mean size is within the margin. Agreement between methods doesn't show that they're right.", "quantities": [{"quantity": "the energy of the fastest reaction's top, from the reactants, in eV", "methods_and_checks": ["Each member is the first loss from one small, full layer, of a molecule from its better-held half (or of the nearest pairs, for a disulfide). A molecule's going back as it came is left out of the losses by heat. Which sorts were searched depends on what lies near those molecules, such as a proton of the face's, so a difference between members may be their packings' doing. A lower path, or another reaction altogether, may exist. Plane-wave PAW DFT on slabs in the DFT code. Learned potentials proposed the structures, r²SCAN+rVV10 converged them, and any other method is a single point on those. Energies have no zero-point terms. The fastest of the searched reactions is taken for each member, by transition-state theory at 250 °C and 10 Pa, so its sort can change along the series. No rate can exceed the gas's collisions with a site. A star marks what is bound to the surface, and an amorphous face is one small patch, whose sites may not be typical. A product can fall back until its by-product leaves, or until a further step uses it up, which is assumed to take a second. An H atom that splits off an arriving molecule on a metal is assumed not to return. This method's transition states missed our check against measurements: r²SCAN+rVV10 put 18 of 19, mostly of small molecules on silicon and metals, lower against the gas than experiments do, and was off by 0.38 eV on average (76% of their mean size, or 3.7 decades in a rate at 250 °C), and rev-vdW-DF2 by 0.30 eV (59%). A second check judged r²SCAN+rVV10's mean errors by pass marks that we fixed beforehand. Its measurements are mostly of small molecules, and its desorptions mostly of weakly bound ones, near 200 K. The 55 free-energy barriers to desorption from metals were 22% off, mostly too high, which passes, but is no better than guessing one value for all (rev-vdW-DF2 was 30% off, mostly too low, and misses). Without Au and Ag r²SCAN+rVV10's error is 32%, which would miss. The 31 on bare oxides and graphite were 18% off, which passes (rev-vdW-DF2 was 29% off, and misses). The 20 prefactors of desorption were 1.5 decades off, mostly too high, which only just passes, but is no better than guessing one value for all. The 16 free-energy barriers to a first reaction on metals were 26% off, mostly too low, which misses (rev-vdW-DF2 was 26% off, mostly too low, and misses). The 14 free-energy barriers to a layer's decomposition on metals were 51% off, mostly too high, which misses, and is no better than guessing one value for all (rev-vdW-DF2 was 50% off, and misses). The worst was four times too high, in a perfect layer that left its fragments no free site, and 3 more layers gave no value. The 10 chances that a precursor reacts at a collision were 4.2 decades off, too high in 8, which misses, and is no better than guessing one value for all (rev-vdW-DF2 was 4.0 decades off, too high in 8, and misses). About half of those references are our estimates from the dose that saturates a face, whereas the calculation is for its best site. The 12 chances that H₂ or CH₄ reacts at a collision with a metal were 1.6 decades off, too high in 12, which passes (rev-vdW-DF2 was 1.0 decades off, too high in 10, and passes). The 43 full layers' densities were 27% off, which misses. On metals the outcome was right for 42 of 43 molecules that react on heating, and 18 of 27 that leave whole, which misses. Another 5 of its slowest cases hadn't ended. No rate was checked for a precursor of Mo, Ru or Hf, on a native oxide, or for any precursor on a layer. These are calculated steps on ideal slabs, and no forecast of whether or where a film grows, even where the methods agree. A rule that we built on such steps called 22 of 50 published cases of selective deposition rightly (44%), where always saying “no selectivity” gets 25."], "members": [{"member": "H₂ [hydrogen]", "note": "C₂H₅O* + H₂ → EtOH + H*. In r²SCAN+rVV10 its products lie 0.30 eV above that top, which can matter more to its rate. The layer is crowded, in that its weakest molecule gains 0.5 eV less than a lone one in r²SCAN+rVV10. Any one molecule's loss can relieve that, so a fast loss may only thin the layer.", "r²SCAN+rVV10": 1.26, "rev-vdW-DF2": 1.34, "optB88-vdW": 1.38, "HSE06-D3(BJ)": 1.23, "ωB97M-V": 1.37}, {"member": "H₂O [water]", "note": "C₂H₅O* + H₂O → EtOH + OH*. In r²SCAN+rVV10 its products lie 0.41 eV above that top, which can matter more to its rate. The layer is crowded, in that its weakest molecule gains 0.5 eV less than a lone one in r²SCAN+rVV10. Any one molecule's loss can relieve that, so a fast loss may only thin the layer. ", "r²SCAN+rVV10": -0.07, "rev-vdW-DF2": 0.07, "optB88-vdW": 0.05, "HSE06-D3(BJ)": 0.04, "ωB97M-V": 0.05}], "agreement": {"margin": 0.03, "all methods": {"on_each_member's_sign": {"agree": 1, "disagree": 1}, "on_each_pair's_order": {"agree": 1, "disagree": 0}}, "rev-vdW-DF2 against r²SCAN+rVV10": {"on_each_member's_sign": {"agree": 1, "disagree": 1}, "on_each_pair's_order": {"agree": 1, "disagree": 0}, "mean_difference": 0.11, "mean_absolute_difference_as_percent_of_the_mean_size": 16.5, "mean_absolute_difference_in_changes_between_members_as_percent_of_their_mean_size": 4.5}, "optB88-vdW against r²SCAN+rVV10": {"on_each_member's_sign": {"agree": 1, "disagree": 1}, "on_each_pair's_order": {"agree": 1, "disagree": 0}, "mean_difference": 0.12, "mean_absolute_difference_as_percent_of_the_mean_size": 18.0, "mean_absolute_difference_in_changes_between_members_as_percent_of_their_mean_size": 0.0}, "HSE06-D3(BJ) against r²SCAN+rVV10": {"on_each_member's_sign": {"agree": 1, "disagree": 1}, "on_each_pair's_order": {"agree": 1, "disagree": 0}, "mean_difference": 0.04, "mean_absolute_difference_as_percent_of_the_mean_size": 10.5, "mean_absolute_difference_in_changes_between_members_as_percent_of_their_mean_size": 10.5}, "ωB97M-V against r²SCAN+rVV10": {"on_each_member's_sign": {"agree": 1, "disagree": 1}, "on_each_pair's_order": {"agree": 1, "disagree": 0}, "mean_difference": 0.115, "mean_absolute_difference_as_percent_of_the_mean_size": 17.3, "mean_absolute_difference_in_changes_between_members_as_percent_of_their_mean_size": 0.8}}}, {"quantity": "the fastest reaction's barrier from the bound molecule, in eV", "methods_and_checks": ["Each member is the first loss from one small, full layer, of a molecule from its better-held half (or of the nearest pairs, for a disulfide). A molecule's going back as it came is left out of the losses by heat. Which sorts were searched depends on what lies near those molecules, such as a proton of the face's, so a difference between members may be their packings' doing. A lower path, or another reaction altogether, may exist. Plane-wave PAW DFT on slabs in the DFT code. Learned potentials proposed the structures, r²SCAN+rVV10 converged them, and any other method is a single point on those. Energies have no zero-point terms. The fastest of the searched reactions is taken for each member, by transition-state theory at 250 °C and 10 Pa, so its sort can change along the series. No rate can exceed the gas's collisions with a site. A star marks what is bound to the surface, and an amorphous face is one small patch, whose sites may not be typical. A product can fall back until its by-product leaves, or until a further step uses it up, which is assumed to take a second. An H atom that splits off an arriving molecule on a metal is assumed not to return. This method's transition states missed our check against measurements: r²SCAN+rVV10 put 18 of 19, mostly of small molecules on silicon and metals, lower against the gas than experiments do, and was off by 0.38 eV on average (76% of their mean size, or 3.7 decades in a rate at 250 °C), and rev-vdW-DF2 by 0.30 eV (59%). A second check judged r²SCAN+rVV10's mean errors by pass marks that we fixed beforehand. Its measurements are mostly of small molecules, and its desorptions mostly of weakly bound ones, near 200 K. The 55 free-energy barriers to desorption from metals were 22% off, mostly too high, which passes, but is no better than guessing one value for all (rev-vdW-DF2 was 30% off, mostly too low, and misses). Without Au and Ag r²SCAN+rVV10's error is 32%, which would miss. The 31 on bare oxides and graphite were 18% off, which passes (rev-vdW-DF2 was 29% off, and misses). The 20 prefactors of desorption were 1.5 decades off, mostly too high, which only just passes, but is no better than guessing one value for all. The 16 free-energy barriers to a first reaction on metals were 26% off, mostly too low, which misses (rev-vdW-DF2 was 26% off, mostly too low, and misses). The 14 free-energy barriers to a layer's decomposition on metals were 51% off, mostly too high, which misses, and is no better than guessing one value for all (rev-vdW-DF2 was 50% off, and misses). The worst was four times too high, in a perfect layer that left its fragments no free site, and 3 more layers gave no value. The 10 chances that a precursor reacts at a collision were 4.2 decades off, too high in 8, which misses, and is no better than guessing one value for all (rev-vdW-DF2 was 4.0 decades off, too high in 8, and misses). About half of those references are our estimates from the dose that saturates a face, whereas the calculation is for its best site. The 12 chances that H₂ or CH₄ reacts at a collision with a metal were 1.6 decades off, too high in 12, which passes (rev-vdW-DF2 was 1.0 decades off, too high in 10, and passes). The 43 full layers' densities were 27% off, which misses. On metals the outcome was right for 42 of 43 molecules that react on heating, and 18 of 27 that leave whole, which misses. Another 5 of its slowest cases hadn't ended. No rate was checked for a precursor of Mo, Ru or Hf, on a native oxide, or for any precursor on a layer. These are calculated steps on ideal slabs, and no forecast of whether or where a film grows, even where the methods agree. A rule that we built on such steps called 22 of 50 published cases of selective deposition rightly (44%), where always saying “no selectivity” gets 25."], "members": [{"member": "H₂ [hydrogen]", "note": "C₂H₅O* + H₂ → EtOH + H*. In r²SCAN+rVV10 its products lie 0.30 eV above that top, which can matter more to its rate. The layer is crowded, in that its weakest molecule gains 0.5 eV less than a lone one in r²SCAN+rVV10. Any one molecule's loss can relieve that, so a fast loss may only thin the layer.", "r²SCAN+rVV10": 1.35, "rev-vdW-DF2": 1.42, "optB88-vdW": 1.48, "HSE06-D3(BJ)": 1.34, "ωB97M-V": 1.48}, {"member": "H₂O [water]", "note": "C₂H₅O* + H₂O → EtOH + OH*. In r²SCAN+rVV10 its products lie 0.41 eV above that top, which can matter more to its rate. The layer is crowded, in that its weakest molecule gains 0.5 eV less than a lone one in r²SCAN+rVV10. Any one molecule's loss can relieve that, so a fast loss may only thin the layer. ", "r²SCAN+rVV10": 0.8, "rev-vdW-DF2": 0.78, "optB88-vdW": 0.83, "HSE06-D3(BJ)": 0.81, "ωB97M-V": 0.88}], "agreement": {"margin": 0.03, "all methods": {"on_each_member's_sign": {"agree": 2, "disagree": 0}, "on_each_pair's_order": {"agree": 1, "disagree": 0}}, "rev-vdW-DF2 against r²SCAN+rVV10": {"on_each_member's_sign": {"agree": 2, "disagree": 0}, "on_each_pair's_order": {"agree": 1, "disagree": 0}, "mean_difference": 0.025, "mean_absolute_difference_as_percent_of_the_mean_size": 4.2, "mean_absolute_difference_in_changes_between_members_as_percent_of_their_mean_size": 16.4}, "optB88-vdW against r²SCAN+rVV10": {"on_each_member's_sign": {"agree": 2, "disagree": 0}, "on_each_pair's_order": {"agree": 1, "disagree": 0}, "mean_difference": 0.08, "mean_absolute_difference_as_percent_of_the_mean_size": 7.4, "mean_absolute_difference_in_changes_between_members_as_percent_of_their_mean_size": 18.2}, "HSE06-D3(BJ) against r²SCAN+rVV10": {"on_each_member's_sign": {"agree": 2, "disagree": 0}, "on_each_pair's_order": {"agree": 1, "disagree": 0}, "mean_difference": 0.0, "mean_absolute_difference_as_percent_of_the_mean_size": 0.9, "mean_absolute_difference_in_changes_between_members_as_percent_of_their_mean_size": 3.6}, "ωB97M-V against r²SCAN+rVV10": {"on_each_member's_sign": {"agree": 2, "disagree": 0}, "on_each_pair's_order": {"agree": 1, "disagree": 0}, "mean_difference": 0.105, "mean_absolute_difference_as_percent_of_the_mean_size": 9.8, "mean_absolute_difference_in_changes_between_members_as_percent_of_their_mean_size": 9.1}}}, {"quantity": "the fastest reaction's effective free-energy barrier G at 250 °C and 10 Pa, in eV, such that its rate for a site is (kT/h) exp(−G/kT)", "methods_and_checks": ["Each member is the first loss from one small, full layer, of a molecule from its better-held half (or of the nearest pairs, for a disulfide). A molecule's going back as it came is left out of the losses by heat. Which sorts were searched depends on what lies near those molecules, such as a proton of the face's, so a difference between members may be their packings' doing. A lower path, or another reaction altogether, may exist. Plane-wave PAW DFT on slabs in the DFT code. Learned potentials proposed the structures, r²SCAN+rVV10 converged them, and any other method is a single point on those. Energies have no zero-point terms. The fastest of the searched reactions is taken for each member, by transition-state theory at 250 °C and 10 Pa, so its sort can change along the series. No rate can exceed the gas's collisions with a site. A star marks what is bound to the surface, and an amorphous face is one small patch, whose sites may not be typical. A product can fall back until its by-product leaves, or until a further step uses it up, which is assumed to take a second. An H atom that splits off an arriving molecule on a metal is assumed not to return. This method's transition states missed our check against measurements: r²SCAN+rVV10 put 18 of 19, mostly of small molecules on silicon and metals, lower against the gas than experiments do, and was off by 0.38 eV on average (76% of their mean size, or 3.7 decades in a rate at 250 °C), and rev-vdW-DF2 by 0.30 eV (59%). A second check judged r²SCAN+rVV10's mean errors by pass marks that we fixed beforehand. Its measurements are mostly of small molecules, and its desorptions mostly of weakly bound ones, near 200 K. The 55 free-energy barriers to desorption from metals were 22% off, mostly too high, which passes, but is no better than guessing one value for all (rev-vdW-DF2 was 30% off, mostly too low, and misses). Without Au and Ag r²SCAN+rVV10's error is 32%, which would miss. The 31 on bare oxides and graphite were 18% off, which passes (rev-vdW-DF2 was 29% off, and misses). The 20 prefactors of desorption were 1.5 decades off, mostly too high, which only just passes, but is no better than guessing one value for all. The 16 free-energy barriers to a first reaction on metals were 26% off, mostly too low, which misses (rev-vdW-DF2 was 26% off, mostly too low, and misses). The 14 free-energy barriers to a layer's decomposition on metals were 51% off, mostly too high, which misses, and is no better than guessing one value for all (rev-vdW-DF2 was 50% off, and misses). The worst was four times too high, in a perfect layer that left its fragments no free site, and 3 more layers gave no value. The 10 chances that a precursor reacts at a collision were 4.2 decades off, too high in 8, which misses, and is no better than guessing one value for all (rev-vdW-DF2 was 4.0 decades off, too high in 8, and misses). About half of those references are our estimates from the dose that saturates a face, whereas the calculation is for its best site. The 12 chances that H₂ or CH₄ reacts at a collision with a metal were 1.6 decades off, too high in 12, which passes (rev-vdW-DF2 was 1.0 decades off, too high in 10, and passes). The 43 full layers' densities were 27% off, which misses. On metals the outcome was right for 42 of 43 molecules that react on heating, and 18 of 27 that leave whole, which misses. Another 5 of its slowest cases hadn't ended. No rate was checked for a precursor of Mo, Ru or Hf, on a native oxide, or for any precursor on a layer. These are calculated steps on ideal slabs, and no forecast of whether or where a film grows, even where the methods agree. A rule that we built on such steps called 22 of 50 published cases of selective deposition rightly (44%), where always saying “no selectivity” gets 25."], "members": [{"member": "H₂ [hydrogen]", "note": "C₂H₅O* + H₂ → EtOH + H*. In r²SCAN+rVV10 its products lie 0.30 eV above that top, which can matter more to its rate. In r²SCAN+rVV10 that rate is 10^-10.2 s⁻¹. The layer is crowded, in that its weakest molecule gains 0.5 eV less than a lone one in r²SCAN+rVV10. Any one molecule's loss can relieve that, so a fast loss may only thin the layer.", "r²SCAN+rVV10": 2.42, "rev-vdW-DF2": 2.5, "optB88-vdW": 2.54, "HSE06-D3(BJ)": 2.39, "ωB97M-V": 2.53}, {"member": "H₂O [water]", "note": "C₂H₅O* + H₂O → EtOH + OH*. In r²SCAN+rVV10 its products lie 0.41 eV above that top, which can matter more to its rate. In r²SCAN+rVV10 that rate is 10^1.4 s⁻¹. The layer is crowded, in that its weakest molecule gains 0.5 eV less than a lone one in r²SCAN+rVV10. Any one molecule's loss can relieve that, so a fast loss may only thin the layer. ", "r²SCAN+rVV10": 1.21, "rev-vdW-DF2": 1.35, "optB88-vdW": 1.34, "HSE06-D3(BJ)": 1.32, "ωB97M-V": 1.33}], "agreement": {"margin": 0.05, "all methods": {"on_each_member's_sign": {"agree": 2, "disagree": 0}, "on_each_pair's_order": {"agree": 1, "disagree": 0}}, "rev-vdW-DF2 against r²SCAN+rVV10": {"on_each_member's_sign": {"agree": 2, "disagree": 0}, "on_each_pair's_order": {"agree": 1, "disagree": 0}, "mean_difference": 0.11, "mean_absolute_difference_as_percent_of_the_mean_size": 6.1, "mean_absolute_difference_in_changes_between_members_as_percent_of_their_mean_size": 5.0}, "optB88-vdW against r²SCAN+rVV10": {"on_each_member's_sign": {"agree": 2, "disagree": 0}, "on_each_pair's_order": {"agree": 1, "disagree": 0}, "mean_difference": 0.125, "mean_absolute_difference_as_percent_of_the_mean_size": 6.9, "mean_absolute_difference_in_changes_between_members_as_percent_of_their_mean_size": 0.8}, "HSE06-D3(BJ) against r²SCAN+rVV10": {"on_each_member's_sign": {"agree": 2, "disagree": 0}, "on_each_pair's_order": {"agree": 1, "disagree": 0}, "mean_difference": 0.04, "mean_absolute_difference_as_percent_of_the_mean_size": 3.9, "mean_absolute_difference_in_changes_between_members_as_percent_of_their_mean_size": 11.6}, "ωB97M-V against r²SCAN+rVV10": {"on_each_member's_sign": {"agree": 2, "disagree": 0}, "on_each_pair's_order": {"agree": 1, "disagree": 0}, "mean_difference": 0.115, "mean_absolute_difference_as_percent_of_the_mean_size": 6.3, "mean_absolute_difference_in_changes_between_members_as_percent_of_their_mean_size": 0.8}}}]}